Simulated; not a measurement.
{"formula": "BiInO3", "space_group": "Pna2_1", "property": "quasiparticle band gap", "method": {"name": "G₀W₀ from r²SCAN, without phonons or spin–orbit coupling, but for the values that name the coupling", "program": "dft", "known_error": "In our tests on nine simple compounds of Tl, Pb or Bi, G₀W₀ from r²SCAN was 0.3 eV too wide on average with spin–orbit coupling."}, "notes": ["For the gap with spin–orbit coupling, each band edge is moved as the coupling moves it in r²SCAN.", "Excitons absorb light below this gap: by some tens of meV in a covalent semiconductor, by up to several tenths of an eV in an oxide, and by 1 to 4 eV where molecular ions or separate groups, such as NO₂⁻ or VO₄³⁻, hold them.", "The DFT code gives the quasiparticle levels, and our own scripts extrapolate them in plane waves and k-points and interpolate them onto a denser mesh of k-points.", "Coordinates of k are in the reciprocal axes of the conventional cell."], "values": {"band_gap_eV": 4.42, "gap_type": "indirect", "valence_top_at": "zone-boundary point k = (0, 0.5, 0.5)", "conduction_bottom_at": "near k = (0.5, 0.5, 0.38)", "least_direct_gap_eV": 4.53, "least_direct_gap_at": "near k = (0.03, 0.32, 0.38)", "numerical_error_eV": 0.09, "quasiparticle_weight_at_valence_top": 0.76, "quasiparticle_weight_at_conduction_bottom": 0.81, "gap_between_the_same_states_in_r²SCAN_eV": 3.47, "gap_between_the_same_states_with_bare_exchange_eV": 10.9, "band_gap_with_spin_orbit_eV": 4.01, "gap_type_with_spin_orbit": "indirect, but nearly direct", "least_direct_gap_with_spin_orbit_eV": 4.09}, "structure": {"cell": {"a": 5.965, "b": 5.624, "c": 8.436}, "sites": [["Bi", "4a", 0.062, 0.0049, 0], ["In", "4a", 0.0023, 0.5023, 0.2208], ["O", "4a", 0.0457, 0.611, 0.4619], ["O", "4a", 0.1671, 0.163, 0.2254], ["O", "4a", 0.2045, 0.197, 0.6427]], "relaxed_in": "r²SCAN", "starting_structure": "a calculated one from the Materials Project"}, "ground_state": {"method": "r²SCAN", "program": "dft", "energy_above_hull_meV_per_atom": 29, "band_gap_eV": 3.47, "band_gap_with_spin_orbit_eV": 3.06, "magnetic_order": "none"}, "notes_on_the_results": {"notes": ["On 24 k-points, with the screening and the empty bands cut off at 100 eV, G₀W₀'s gap is an unconverged 4.08 eV. Extrapolating the mesh, from 8 and 24 points, changes that by −0.01 eV. Extrapolating the basis, by runs with harder PAW files and cutoffs of up to 260 eV on a coarser mesh, and by a remainder that is fitted to higher cutoffs in small cells, changes it by +0.35 eV. An edge lies between the mesh's points, where the correction is interpolated. The numerical error is about ±0.09 eV, mostly from the basis."]}, "run_times": {"this_property": ["G₀W₀@r²SCAN quasiparticle energies with their ground state, 4 runs (20 atoms): from 16 s (2 k-points, 735 bands, 100 eV screening cutoff) to 51 s (8 k-points, 735 bands, 100 eV screening cutoff) on 4 vCPUs (AMD EPYC), summing to 2.4 min.", "G₀W₀@r²SCAN quasiparticle energies with their ground state, 2 runs (20 atoms): 50 s (2 k-points, 2,818 bands, 260 eV screening cutoff) and 92 s (24 k-points, 735 bands, 100 eV screening cutoff) on 16 vCPUs (AMD EPYC).", "r²SCAN single point with band energies, 2 runs (20 atoms, 36 k-points): 14 s (bands at 1 k-point) and 16 s (bands at 7 k-points) on 4 vCPUs (AMD EPYC).", "r²SCAN+SOC single point with band energies (20 atoms, 36 k-points, with a search for the band edges over many further k-points): 24 s on 16 vCPUs (AMD EPYC).", "Together these used 56 vCPU-minutes."]}}